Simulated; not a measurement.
{"property": "migration barrier, by several methods", "host": "MgO", "host_structure": "rock-salt", "defect": "interstitial Li", "charge": 1, "unpaired_electrons": 0, "definition": "The highest point of the lowest path that was found on which the guest can travel without end in at least one direction, counted from the defect's lowest form (a form is a relaxed local minimum), at a fixed charge and spin. As for diffusion in equilibrium, the path needn't pass through that form, though a guest that starts there has to get out of it first. The guest may take a host atom's site while that atom stays beside it (within 3.3 Å for the lowest form, unless the path has a lower one, and about 4.7 Å on the way, or 0.3 Å more in the larger cell). It leaves out the energy to form the defect, and any trapping at others. That path is r²SCAN's, for travel in all three dimensions. Only this charge was tried. It needn't be the stable one at a given Fermi level.", "in_every_method": "The structures are r²SCAN's, in fixed supercells on the host's r²SCAN lattice, and the other methods' values are at those. A method shares the doubts of those that it builds on. There is no zero-point, thermal or spin–orbit term, and the two functionals have no added dispersion term. The values are for supercells with no spin polarisation, and a state with opposite moments on two parts of the defect can be lower. A charged cell has a uniform background, and no correction, which would nearly cancel in a barrier.", "check_against_measurements": "The only measured barriers of interstitials in oxides were of H, Li and He in TiO₂, SnO₂ and In₂O₃. The methods agreed far better with each other than with those. The search can miss a lower form or path, which no later method would mend, and a measured barrier can include trapping or be along a harder direction.", "methods": [{"method": "r²SCAN", "program": "dft", "how": "Plane-wave PAW DFT, on the host's r²SCAN lattice, with the supercell fixed and all atoms free. Forms were relaxed from many starts and joined by climbing-image elastic bands, in r²SCAN at 420 eV, in 128 sites with one mean-value k-point. The search then went on from its low forms and hops in 250 sites with the Γ point. In all it took 40 relaxations and 16 bands in r²SCAN. r²SCAN's barrier is from single points on the deciding structures, at 520 eV with one mean-value k-point. Those runs were made earlier, and aren't among the times below.", "known_error": "It missed 5 measured barriers in oxides by 0.42 eV on average (at worst 1.16 too low).", "barrier_eV": 1.46}, {"method": "HSE06", "program": "dft", "how": "r²SCAN's value, plus the change from r²SCAN to HSE06 in self-consistent single points, in 128 sites at 520 eV with one mean-value k-point.", "known_error": "It missed 5 measured barriers in oxides by 0.44 eV on average (at worst 1.17 too low).", "barrier_eV": 1.42}, {"method": "RPA+ on r²SCAN's orbitals", "program": "dft", "how": "r²SCAN's value, plus the change from r²SCAN to exact exchange with random-phase correlation and a local short-range correction, evaluated once on r²SCAN's orbitals. That is for the whole cell of 128 sites at 500 eV, without the cores' correlation, at the one k-point (½, ½, 0).", "known_error": "It missed 5 measured barriers in oxides by 0.47 eV on average (at worst 1.16 too low). Another k-point moved its change by up to 0.24 eV in a test with a small gap, and by 0.03 or less in four others.", "barrier_eV": 1.46, "each_run_with_its_scf": ["36.8 minutes on 32 vCPUs, with 30 GiB", "42.6 minutes on 32 vCPUs, with 30 GiB"]}, {"method": "RPA+ on HSE06's orbitals", "program": "dft", "how": "HSE06's value, plus the change from HSE06 to exact exchange with random-phase correlation and a local short-range correction, evaluated once on HSE06's orbitals. That is for the whole cell of 128 sites at 500 eV, without the cores' correlation, at the one k-point (½, ½, 0).", "known_error": "It missed 5 measured barriers in oxides by 0.47 eV on average (at worst 1.16 too low). Other k-points moved its change by up to 0.05 eV in five hops in Si and Ge.", "barrier_eV": 1.45, "each_run_with_its_scf": ["53.2 minutes on 60 vCPUs, with 44 GiB", "53.0 minutes on 60 vCPUs, with 44 GiB"]}, {"method": "CCSD(T) embedded in RPA+", "program": "dft", "how": "The value in RPA+ on HSE06's orbitals, plus the change when coupled cluster with singles, doubles and perturbative triples replaces it for 50 electrons on and around 1 Li, 4 O and 2 Mg, in the same cell and at the same k-point. It keeps about 8 to 11 virtual natural orbitals for each occupied one, with an MP2 correction for more. The rest of the crystal stays in RPA+.", "known_error": "It missed 5 measured barriers in oxides by 0.46 eV on average (at worst 1.13 too low). A larger region or more virtual orbitals moved it by up to 0.03 eV in five simple closed-shell hops.", "barrier_eV": 1.45, "each_run_with_its_scf_and_rpa": ["97.1 minutes on 60 vCPUs, with 44 GiB", "130.3 minutes on 60 vCPUs, with 44 GiB"]}], "warnings_in_those_runs": {"correlation_precision": "With these settings, the correlated method runs partly below double precision."}, "structures": {"about": "r²SCAN's places in the smaller cell, in Å, of the atoms near the change, at the minimum and then at the saddle, where like atoms are paired by nearness. The saddle needn't lie beside the minimum, so the arrows needn't show a single hop, and an atom's periodic image may be nearer to the guest than the place that is shown. A star marks CCSD(T)'s region.", "unit_cell_ang": [[4.204, 0.0, 0.0], [0.0, 4.204, 0.0], [0.0, 0.0, 4.204]], "supercell_ang": [[0.0, 8.409, 8.409], [8.409, 0.0, 8.409], [8.409, 8.409, 0.0]], "atoms": ["Li* 0.00 0.00 0.00 → -1.05 0.00 0.00", "O* -1.03 -1.03 -1.03 → -1.05 -1.17 -1.17", "O* -1.03 1.03 1.03 → -1.05 1.17 1.17", "O* 1.03 1.03 -1.03 → 0.93 1.05 -1.05", "O* 1.03 -1.03 1.03 → 0.93 -1.05 1.05", "Mg* -1.19 1.19 -1.19 → -1.05 1.38 -1.38", "Mg* -1.19 -1.19 1.19 → -1.05 -1.38 1.38", "Mg 1.19 1.19 1.19 → 1.03 1.08 1.09", "Mg 1.19 -1.19 -1.19 → 1.03 -1.09 -1.09", "O -3.17 1.06 -1.06 → -3.03 1.05 -1.05", "O -3.17 -1.06 1.06 → -3.03 -1.05 1.05", "Mg -3.16 -1.05 -1.05 → -3.13 -1.09 -1.09", "Mg -3.16 1.05 1.05 → -3.13 1.08 1.09"]}, "run_times": ["r²SCAN single point, in the DFT code, 2 runs (129 atoms): 14 s each on 16 vCPUs (AMD EPYC).", "HSE06 single point, in the DFT code, 2 runs (129 atoms): 71 s each on 16 vCPUs (AMD EPYC).", "RPA+ single point on r²SCAN's orbitals, in the DFT code, 2 runs (129 atoms): 2,209 to 2,561 s each on 32 vCPUs (AMD EPYC).", "RPA+ single point on HSE06's orbitals, in the DFT code, 2 runs (129 atoms): 3,181 to 3,196 s each on 60 vCPUs (Intel Xeon).", "CCSD(T) within RPA+ single point on HSE06's orbitals, in the DFT code, 2 runs (129 atoms): 5,828 to 7,822 s each on 60 vCPUs (Intel Xeon)."]}